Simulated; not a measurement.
{"formula": "TaO2Br", "space_group": "Cmcm", "property": "one free layer's structure and bands, and the energy to peel it off the crystal", "method": {"name": "r²SCAN+rVV10, with HSE06 for the gap that is marked so", "program": "dft", "known_error": "In our tests its exfoliation energies lay within the wide scatter of measurements for three crystals and 35% under the one measurement for a fourth, the gaps of 11 monolayers were on average a fifth narrower than tunnelling spectra give on a substrate (which itself narrows them), and the ionisation energies of three dichalcogenides were within 0.15 eV of the usual values on a substrate, so that with the narrow gaps their affinities came out 0.4 to 0.6 eV too large, while wide-gap BN's ionisation energy was 1.5 eV too small. Those tests were all without HSE06."}, "notes": ["X lies along the layer's a, and Y along its b.", "The layer's other figures leave out spin–orbit coupling.", "The shortest contact between the crystal's layers is Br–Br.", "The layer was relaxed with about 14 Å of vacuum between its images, keeping its symmetry, and wasn't tested for distortions or unstable vibrations. Its cell is converged to about 0.3% by its stress, with any steps made between relaxations in fixed cells.", "The space group and the ground state are the bulk crystal's, as are the sizes of the errors in the later notes, though their warnings about the method hold for the layer too.", "The remaining notes are on the crystal's structure and ground state.", "The gap in r²SCAN+rVV10 is typically 20 to 30% too narrow, by our tests."], "caution": "Some of these results are doubtful; see the notes after them.", "values": {"exfoliation_energy_meV_per_Å2": 16.0, "exfoliation_energy_meV_per_atom": 28, "layer_band_gap_eV": 2.08, "layer_gap_is_direct": false, "layer_least_direct_gap_eV": 2.24, "layer_valence_top_at": "a point 0.8 of the way from Γ to X", "layer_conduction_bottom_at": "Γ", "layer_band_gap_hse06_eV": 2.85, "layer_band_gap_with_spin_orbit_eV": 2.08, "layer_ionisation_energy_eV": 7.38, "layer_electron_affinity_eV": 5.3, "layer_magnetic_order": "none", "layer_thickness_between_outermost_nuclei_Å": 6.94, "layer_strain_when_freed_percent": 0.0, "layer_spacing_in_the_crystal_Å": 9.69, "shortest_contact_between_layers_Å": 3.83}, "structure": {"free_layer": {"layer_group_in_its_standard_setting": "pmma", "cell": {"a": 3.698, "b": 3.818, "gamma": 90.0}, "columns": ["element", "x", "y", "height_Å"], "atoms": [["Ta", 0.75, 0.0, -1.42], ["Ta", 0.25, 0.0, 1.42], ["O", 0.75, 0.5, -1.596], ["O", 0.25, 0.0, -0.64], ["O", 0.75, 0.0, 0.64], ["O", 0.25, 0.5, 1.596], ["Br", 0.25, 0.0, -3.47], ["Br", 0.75, 0.0, 3.47]], "relaxed_in": "r²SCAN+rVV10"}, "bulk_crystal": {"cell": {"a": 3.818, "b": 19.375, "c": 3.698}, "sites": [["Ta", "4c", 0, 0.0733, 0.25], ["O", "4c", 0, 0.5825, 0.25], ["O", "4c", 0, 0.967, 0.25], ["Br", "4c", 0, 0.821, 0.25]], "relaxed_in": "r²SCAN+rVV10", "starting_structure": "a calculated one from the Open Quantum Materials Database"}}, "ground_state": {"method": "r²SCAN+rVV10", "program": "dft", "energy_above_hull_meV_per_atom": 0, "magnetic_order": "none"}, "notes_on_the_results": {"notes": ["Where the edges lie is less sure than the gap, since other valleys may come close.", "In HSE06, by the DFT code, at the same positions and without spin–orbit coupling, the layer's gap is 2.85 eV, indirect by 0.17 eV. The crystal's gap in HSE06 is 2.80 eV.", "In the DFT code's r²SCAN+rVV10, the layer's gap is 2.08 eV with spin–orbit coupling and 2.08 eV without."]}, "run_times": {"this_property": ["r²SCAN+rVV10 single point, 6 runs (8 atoms): from 6 s to 10 s (both of those: 108 k-points) on 4 vCPUs (AMD EPYC), summing to 50 s.", "r²SCAN+rVV10 relaxation in a fixed cell, 3 runs (8 atoms, 36 k-points, cell with vacuum): from 8 s (4 steps) to 15 s (6 steps) on 4 vCPUs (AMD EPYC), summing to 34 s.", "r²SCAN+rVV10 single point with band energies, 2 runs (8 atoms, bands at 86 k-points): 9 s (36 k-points, cell with vacuum) and 9 s (30 k-points) on 16 vCPUs (AMD EPYC).", "r²SCAN+rVV10 single point with band energies, 2 runs (8 atoms, bands at 16 k-points): 10 s (36 k-points, cell with vacuum) and 10 s (30 k-points) on 4 vCPUs (AMD EPYC).", "HSE06 single point with band energies, 2 runs (8 atoms): 10 s (60 k-points, bands at 4 k-points) and 12 s (30 k-points, bands at 5 k-points) on 16 vCPUs (AMD EPYC).", "r²SCAN+rVV10+SOC single point with band energies (8 atoms, 30 k-points, bands at 14 k-points, cell with vacuum): 7 s on 16 vCPUs (AMD EPYC).", "Together these used 19 vCPU-minutes."]}}